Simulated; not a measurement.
{"formula": "Ta2FeAl3", "space_group": "P6_3/mmc", "property": "optical response and colour of a metal", "method": {"name": "r²SCAN", "program": "dft", "known_error": "In our tests on 21 metals, its reflectance near 633 nm missed the measured one by 4 percentage points in the median, but by 19 to 28 in copper, TiN and AuAl₂, and in an earlier test by 38 in VN."}, "notes": ["The spectrum is that of independent particles, without local fields or spin–orbit coupling. The free electrons' damping isn't calculated, but taken as 0.1 eV. The transitions between bands are smeared by 0.1 eV, and their lifetimes, which would smooth peaks and dips, are left out.", "A reflectance is a flat surface's at normal incidence, and the colour is that of its mirror reflection in daylight. They and ε are means over polarisations. The film is free-standing and has that mean ε, and the sunlight is AM1.5G. The sphere is far smaller than the wavelength, and a value for a range is a mean over photon energy.", "These are the figures of the magnetic order that is given, and can change much with that order. The plasma energy and colour can be far off if the moments are false.", "The lowest plasmon is taken as the first energy at which ε₁ rises through zero with an ε₂ under 2, or under 5 if that zero is sharp. The strongest peak of energy loss can lie far higher. Over 8 eV ε₁ often grazes zero, so the plasmon can be many eV wide, and another zero could have counted. Its energy hasn't been tested against measurement.", "The remaining notes are on the crystal's structure and ground state.", "r²SCAN can give a metal moments that are too large, or that the real one lacks, and can choose the wrong order."], "values": {"unscreened_plasma_energy_of_free_electrons_eV": 2.69, "polarisation_of_plasmon_and_onset": "none, as they are those of the mean ε", "lowest_plasmon_eV": 19.31, "interband_onset_eV": null, "reflectance_percent": {"450 nm": 51, "550 nm": 51, "633 nm": 51, "650 nm": 51}, "permittivity_at_633_nm": {"ε1": 5.4, "ε2": 22}, "interband_ε2": {"0.5 eV": 63, "0.75 eV": 47, "1 eV": 36, "1.25 eV": 35, "1.5 eV": 25, "2 eV": 22, "3 eV": 17, "5 eV": 8.3}, "colour_CIELAB": {"L*": 77, "a*": 1, "b*": 0, "C*": 1}, "sunlight_absorbed_by_an_opaque_piece_percent": 44, "daylight_through_a_10_nm_film_percent": 22, "width_of_hyperbolic_range_eV": 0.0, "absorption_of_a_small_sphere_in_water_um2_per_um3": {"400 to 700 nm": 12, "700 to 1350 nm": 4.9}, "mean_interband_ε2_from_800_to_2500_nm": 40}, "structure": {"cell": {"a": 5.058, "c": 8.041}, "sites": [["Ta", "4f", "1/3", "2/3", 0.0647], ["Fe", "2a", 0, 0, 0], ["Al", "6h", 0.8325, 0.665, 0.25]], "relaxed_in": "r²SCAN", "starting_structure": "a calculated one from the Open Quantum Materials Database"}, "ground_state": {"method": "r²SCAN", "program": "dft", "energy_above_hull_meV_per_atom": 0, "magnetic_order": "antiferromagnetic"}, "notes_on_the_results": {"notes": ["The mean ε₁ first rises through zero at 0.49 eV, but with an ε₂ of 70 that is too damped to count as a plasmon. The lowest zero that is sharp, or has little loss, is the plasmon at 19.31 eV.", "Up to 8 eV, the mean ε₂ of the transitions between bands has a local peak of 11 at 6.7 eV. It is already over 1 at 0.3 eV, the lowest energy that is looked at, so no onset is given. A clear window, in which it stays under 1 just above the plasmon, is looked for only where the plasmon lies under 5 eV.", "At 633 nm, depending on the polarisation, it reflects 50% across c and 55% along c, a contrast of 5 points.", "The absorption of a small sphere of it in water has no strong, clear peak between 0.5 and 5 eV, but rises to 54 μm² per μm³ by 5 eV. The sphere's plasmon needs ε₁ near −3.5 and a small ε₂.", "From 2.52 eV to 3.48 eV, ε₁ is negative for one polarisation and positive for another, and that is the widest of several such stretches. But to count as hyperbolic it has to be larger in size than ε₂ in both, and no such range is 0.05 eV wide. Within that stretch it comes nearest at 3.02 eV, where ε is 2.3 + 17i across c and −2.4 + 18i along c."]}, "run_times": {"this_property": ["r²SCAN single point with independent-particle optics (12 atoms, 600 k-points, 137 bands, k·p interpolation between the k-points, spin-polarised): 73 s on 16 vCPUs (AMD EPYC)."]}}